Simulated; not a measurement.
{"property": "XPS core-level shifts at a defect", "host": "monoclinic HfO₂", "formula": "HfO2", "space_group": "P2_1/c", "defect": "F on a site of O next to Sn on a site of Hf", "symbol": "F_O–Sn_Hf(+1)", "charge": 1, "series": ["Core-level shifts of F in monoclinic HfO₂", "Core-level shifts of Sn in monoclinic HfO₂", "Core-level shifts of the host's atoms around a guest on a site of O next to Sn on a site of Hf in monoclinic HfO₂"], "method": "Every value is calculated by DFT, and not measured, in the plane-wave PAW program VASP 6.6.1. The cell has 144 sites, on a lattice from r²SCAN in our DFT code, with one mean-value k-point, a cutoff of 410 eV and the PAW files F, Hf_sv_GW, O and Sn_d. The start is the lowest state of this charge in an earlier search of many sites, shapes and spins, in r²SCAN and HSE06. Its relaxation is in the meta-GGA r²SCAN, as a closed shell. That state's bonds, charges and core levels are used to choose at most three atoms, within 5.5 Å of the defect. On that structure, r²SCAN, the screened hybrid HSE06 and the GGA PBEsol give each one's binding energy as the difference of two total energies (ΔSCF), without and with a whole core hole. Its electron leaves the cell, the valence electrons relax, and the atoms and the other core electrons are held. The hole has no spin, and there is no spin–orbit coupling. Such an energy holds a constant of the PAW file, so only its shift is given, from a reference in the same supercell. Our own code aligns each cell with the perfect one by its far atoms' core levels, and takes out the potential of a charged defect's images, as Kumagai and Oba's point charges (Phys. Rev. B 89, 195205) in the crystal's calculated static permittivity. Bader charges are from critic2, with the smooth valence density summed in the whole density's basins, so they can differ from all-electron ones. The warm-ups start from neutral atoms' density, which in a charged cell draws a harmless warning from VASP's mixer (BRMIX).", "definitions": "A positive shift is to a higher binding energy. It's that between two peaks of one sample, with one Fermi level, in the limit of few defects. A defect that moves the Fermi level also moves all the peaks together, which isn't counted. A charged defect's own potential is counted, with no screening by free carriers or by a nearby defect of the other sign. The initial-state part is from the Kohn–Sham core level in the ground state, and the screening part is the rest, which is negative where the electrons screen the hole better than at the reference. The final state is the one that an SCF with a closed shell reached, and there are no satellites, widths or intensities. Few atoms lie beside a dilute defect, so a shift doesn't show that its peak could be seen. A small v is a vacancy.", "lab_check": "This method missed its lab check, whose mark was a mean miss of 25%. On 36 shifts of a host's atom with one or two known bonds changed, r²SCAN's mean miss was 0.63 eV, or 56% of the measured shifts' mean size (59% in HSE06 and 52% in PBEsol). Of the 34 that were measured at 0.3 eV or more, it gave 33 the right sign and 1 almost no shift, but it gave the smaller shift of Si–H in silicon the wrong sign. All are lines of O, C, Si, Ge or As, so no metal's line was checked, and none was measured at a lone defect in a bulk crystal. They are of the same bond at a surface, at an interface or in a film, where its strain, screening and charge differ. Our shift was too large in 13 of the 14 where our defect was charged (mostly O–H), and too small in 15 of the 22 where it was neutral. On 6 shifts between two forms of a guest, mostly in heavily doped or implanted samples, r²SCAN's mean miss was 2.55 eV (89%), with every sign right. Most of that miss is from two shifts in SiO₂ between forms of opposite charge, which it made about 2.5 times too large.", "known_error": "In our tests in r²SCAN, a cell about twice as large moved 35 shifts at 16 charged defects by a mean 0.02 eV (1.5% of their mean size) and at most 0.08, and 12 shifts at 6 neutral ones by a mean 0.04 eV (6%) and at most 0.15, at a deep defect in silicon. A cutoff of 600 eV with harder PAW files for the light elements moved 20 shifts by a mean 0.01 eV (0.7%). Like atoms' core levels in the perfect cells differ by up to 0.04 eV, and mostly by under 0.01, so a shift of under 0.1 eV means little. Searching 61 defects again, with three times the random moves, found a lower state at 7 of their 183 stable charges (4%).", "notes": ["In our tests on a few gas molecules, this PAW file for Hf, with its frozen core, made Hf 4f shifts from the HfO₂ molecule's line about 0.3 eV (19%) larger than all-electron ΔSCF's in PySCF."], "lines": [{"line": "F 1s", "atom": "F1", "which": "the defect's own F", "neighbours_in_r²SCAN": "2 Hf at 2.13 to 2.16 Å, 1 Sn at 2.35 Å and 4 O at 2.50 to 2.72 Å", "Bader_charge_in_r²SCAN_e": -0.79, "against": "the line of F_O(+1) in the same crystal", "shift_eV": {"r²SCAN": -0.22, "HSE06": -0.23, "PBEsol": -0.23}, "agreement_between_methods": "The three methods agree on the sign. They span 0.01 eV, or 4% of their mean size.", "parts_in_r²SCAN_eV": {"initial_state": -0.17, "screening": -0.05}, "alignment_and_images_included_in_r²SCAN_eV": 0.02, "reference_sites_in_r²SCAN": [{"neighbours": "3 Hf at 2.15 to 2.28 Å and 6 O at 2.48 to 2.77 Å", "Bader_charge_e": -0.79}]}, {"line": "Sn 3d", "atom": "Sn2", "which": "the defect's own Sn", "neighbours_in_r²SCAN": "6 O at 2.03 to 2.26 Å and 1 F at 2.35 Å", "Bader_charge_in_r²SCAN_e": 2.56, "against": "the line of Sn_Hf(0) in the same crystal", "shift_eV": {"r²SCAN": 0.5, "HSE06": 0.51, "PBEsol": 0.47}, "agreement_between_methods": "The three methods agree on the sign. They span 0.04 eV, or 8% of their mean size.", "parts_in_r²SCAN_eV": {"initial_state": 0.48, "screening": 0.02}, "alignment_and_images_included_in_r²SCAN_eV": 0.18, "reference_sites_in_r²SCAN": [{"neighbours": "7 O at 2.04 to 2.39 Å", "Bader_charge_e": 2.56}]}, {"line": "Hf 4f", "atom": "Hf8", "which": "the Hf whose bonds the defect changes most, or one of several such, which is on or near a site of its own, 2.2 Å from the nearest part of the defect", "neighbours_in_r²SCAN": "6 O at 2.03 to 2.23 Å and 1 F at 2.16 Å", "Bader_charge_in_r²SCAN_e": 2.67, "against": "the line of Hf in the perfect crystal", "shift_eV": {"r²SCAN": 0.52, "HSE06": 0.54, "PBEsol": 0.5}, "agreement_between_methods": "The three methods agree on the sign. They span 0.04 eV, or 8% of their mean size.", "parts_in_r²SCAN_eV": {"initial_state": 0.49, "screening": 0.03}, "alignment_and_images_included_in_r²SCAN_eV": 0.2, "reference_sites_in_r²SCAN": [{"neighbours": "7 O at 2.04 to 2.25 Å", "Bader_charge_e": 2.65}]}], "structure_in_r²SCAN": {"shape": "One F lies on a 3-fold site of O, with 2 Hf at 2.13 to 2.16 Å, 1 Sn at 2.35 Å and 4 O at 2.50 to 2.72 Å. One Sn lies on a 7-fold site of Hf, with 6 O at 2.03 to 2.26 Å and 1 F at 2.35 Å. Those two atoms are 2.35 Å apart. The site of O that holds F is of kind 2 of 2, which has 3 Hf at 2.04 to 2.14 Å in the perfect crystal.", "largest_force_eV_per_Å": 0.02, "triplet_above_the_closed_shell_at_this_structure_and_k_point_eV": 4.45, "nearest_and_most_shifted_atoms": {"columns": "atom, x, y and z (Å from the defect's middle), Bader charge (e), and initial-state shift (eV; F 1s, Hf 4f, O 1s and Sn 3d) from its own site in the perfect crystal, or for one of the defect's own atoms from its reference", "rows": ["F1 0.419 -0.382 1.030 -0.79 -0.17", "Sn2 -0.419 0.383 -1.030 +2.56 +0.48", "O3 0.730 -1.178 -1.642 -1.29 +0.39", "O4 1.308 1.375 -0.619 -1.28 +0.51", "O5 -1.070 1.777 -2.396 -1.33 +0.48", "O6 -1.830 -0.796 0.028 -1.34 +0.51", "Hf7 2.177 0.796 1.244 +2.65 +0.37", "Hf8 -0.908 -1.946 1.701 +2.67 +0.49", "O9 -1.451 1.836 0.221 -1.34 +0.36", "O10 -1.576 -0.733 -2.622 -1.34 +0.14", "O11 -0.100 -1.187 3.522 -1.30 +0.21", "O12 0.867 -2.914 1.915 -1.29 +0.24", "O13 0.874 2.193 1.945 -1.29 +0.24", "O14 2.700 -0.716 2.626 -1.35 +0.24", "O15 3.120 -0.792 0.022 -1.35 +0.21", "O16 -2.424 -0.745 2.618 -1.35 +0.22", "O17 3.634 1.877 0.237 -1.34 +0.37", "O18 -1.921 -3.393 2.853 -1.34 +0.39"]}, "references": {"F_O(+1)": "One F lies on a 3-fold site of O, with 3 Hf at 2.15 to 2.28 Å and 6 O at 2.48 to 2.77 Å. The site of O that holds F is of kind 2 of 2, which has 3 Hf at 2.04 to 2.14 Å in the perfect crystal.", "Sn_Hf(0)": "One Sn lies on a 7-fold site of Hf, with 7 O at 2.04 to 2.39 Å."}, "primitive_cell_Å": ["5.1136 0.0000 -0.0068", "0.0000 5.1816 0.0000", "-0.8647 0.0000 5.2237"], "supercell_matrix": [[-1, 2, -1], [1, 2, 1], [2, -1, -1]], "nearest_image_Å": 12.4}, "run_times": ["r²SCAN relaxation in VASP, with core levels and a triplet's single point, 2 runs (144 atoms): 830 to 1,025 s each on 16 vCPUs (AMD EPYC).", "r²SCAN relaxation of the perfect cell in VASP, with core levels and Bader charges (144 atoms): 341 s on 16 vCPUs (AMD EPYC).", "r²SCAN relaxation in VASP, with core levels, a triplet's single point and Bader charges (144 atoms): 707 s on 16 vCPUs (AMD EPYC).", "r²SCAN single point in VASP, and its Bader charges in critic2, 4 runs (144 atoms): 270 to 326 s each on 16 vCPUs (AMD EPYC).", "r²SCAN single points without a core hole and with each, in VASP, from a semilocal warm-up, 5 runs (144 atoms): 508 to 2,480 s each on 16 vCPUs (AMD EPYC).", "HSE06 single point without a core hole, in VASP, from a semilocal warm-up, 4 runs (144 atoms): 1,096 to 1,989 s each on 16 vCPUs (AMD EPYC, Intel Xeon).", "HSE06 single point with a core hole, in VASP, from a semilocal warm-up, 8 runs (144 atoms): 1,254 to 1,760 s each on 16 vCPUs (AMD EPYC, Intel Xeon).", "PBEsol single points without a core hole and with each, in VASP, from a semilocal warm-up, 5 runs (144 atoms): 199 to 549 s each on 16 vCPUs (AMD EPYC).", "PBEsol single point without a core hole, in VASP, from a semilocal warm-up (144 atoms): 222 s on 16 vCPUs (AMD EPYC)."]}